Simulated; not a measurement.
{"formula": "BiCo2BP2O10", "space_group": "P2_1/m", "property": "surface energy and band edges", "of": {"face": "(0 1 1)", "termination": "O, with O at 0.75 Å, O at 1.27 Å and P at 1.50 Å beneath it as cut"}, "method": {"name": "r²SCAN+U (U = 2.3 eV on Co) on a slab, with HSE06 for the band edges that are marked so", "program": "dft", "known_error": "Magnets with a gap are untested, and on ten faces of other crystals ionisation energies were on average 0.8 eV too low in r²SCAN and 0.4 eV off in HSE06, and up to 1.7 and 1.1 too low. No slab in those tests had a U."}, "notes": ["The cut parts groups that share a corner in the crystal, and leaves the bridging O on only one of them. Such a face may bond again in a way that wasn't found, and lie much lower.", "The slab was started in the crystal's magnetic order, and no other was tried at the face.", "The band edges are the crystal's own, and leave out the face's states in the gap.", "The moments are sizes, for each element's outermost atoms, however deep those lie. Each is within a sphere whose radius is about 0.4 of its atom's shortest bond, so a change in that bond at the face changes the value by that alone.", "The cut isn't flat, but goes round some atoms.", "The cut breaks 6.2 Co–O (2.07 to 2.17 Å), 3.1 Bi–O (2.38 Å) and 3.1 B–O (1.48 Å) bonds per nm², for the two new faces together.", "In the slab's middle, the orbitals that have a U started from the crystal's own filling. Near its faces they went on from a thinner slab's, which had started from that too. The free atoms were slightly shaken. The outer ions' other fillings weren't searched, and one may lie lower.", "The slab is bare and stoichiometric. A learned potential (PET-OMat) chose its cut and starting positions, from which r²SCAN+U relaxed it, with its middle held. A reconstruction may have been missed.", "The remaining notes are on the crystal's structure and ground state.", "In our tests on oxides, the gap in r²SCAN with a U missed measured ones by 0.5 eV on average, and was about as often too wide as too narrow.", "With spin–orbit coupling a gap in r²SCAN+U is usually too narrow, so it needn't be nearer the real one than the gap without.", "r²SCAN+U can choose the wrong magnetic order, or give one to a crystal that really has none."], "caution": "Some of these results are doubtful; see the notes after them.", "values": {"surface_energy_J_per_m2": 0.95, "ionisation_energy_eV": 8.46, "electron_affinity_eV": 4.63, "ionisation_energy_hse06_eV": 8.99, "electron_affinity_hse06_eV": 4.07, "gap_at_face_eV": 2.77, "filled_surface_states_above_valence_top_eV": 0.69, "empty_surface_states_below_conduction_bottom_eV": 0.38, "tensile_surface_stress_averaged_over_directions_N_per_m": 0.6, "outer_atoms_move_out_from_slab_middle_A": {"O": -0.03}, "moment_within_spheres_of_topmost_atoms_μB": {"Co": 2.54}, "their_moment_within_spheres_in_the_crystal_μB": {"Co": 2.63}}, "structure": {"cell": {"a": 5.064, "b": 11.292, "c": 6.441, "beta": 108.2}, "sites": [["Bi", "2e", 0.2478, 0.25, 0.0612], ["Co", "4f", 0.1453, 0.605, 0.6603], ["B", "2e", 0.4327, 0.25, 0.5145], ["P", "4f", 0.299, 0.5638, 0.214], ["O", "2e", 0.1438, 0.25, 0.3596], ["O", "2e", 0.6216, 0.25, 0.3859], ["O", "4f", 0.0959, 0.5465, 0.346], ["O", "4f", 0.145, 0.6245, 0.9954], ["O", "4f", 0.4323, 0.0524, 0.1788], ["O", "4f", 0.4569, 0.1441, 0.6554]], "relaxed_in": "r²SCAN+U (U = 2.3 eV on Co)", "starting_structure": "a measured one from the Crystallography Open Database", "slab": {"atoms": 192, "thickness_A": 16.1, "surface_cell": {"a": 10.13, "b": 13.2, "gamma": 103.4}}}, "ground_state": {"method": "r²SCAN+U", "program": "dft", "energy_above_hull_meV_per_atom": 0, "magnetic_order": "antiferromagnetic"}, "notes_on_the_results": {"notes": ["In HSE06 the crystal and the slab may have their open shells in different states, so its band edges are less sure.", "The values leave out spin–orbit coupling, which takes the crystal's gap from 3.84 to 3.63 eV, and can move both band edges.", "The remaining notes are on the crystal's structure and ground state.", "The ground state's band edges weren't searched for again with spin–orbit coupling, so its gap with that may be too wide."]}, "run_times": {"this_property": ["The learned potential PET-OMat, first guess at the structure, which DFT may not use (64 atoms): 17 s on 4 vCPUs (AMD EPYC).", "The learned potential PET-OMat, screening and relaxations of candidate slabs, 5 runs: from 9 s (at most 96 atoms) to 45 min (at most 200 atoms, 10 faces) on 16 vCPUs (AMD EPYC), summing to 60 min.", "r²SCAN+U relaxation in a fixed cell, 8 runs (spin-polarised): from 2.3 min (64 atoms, 3×3×3 k-mesh, 6 steps) to 12 min (192 atoms, 4 k-points, cell with vacuum, 8 steps) on 16 vCPUs (AMD EPYC), summing to 51 min.", "r²SCAN+U relaxation in a fixed cell (320 atoms, 4 k-points, spin-polarised, cell with vacuum, 7 steps): 13 min on 32 vCPUs (AMD EPYC).", "r²SCAN+U single point, 12 runs (spin-polarised): from 29 s (64 atoms, 3×3×3 k-mesh) to 9.8 min (320 atoms, 4 k-points, cell with vacuum) on 16 vCPUs (AMD EPYC), summing to 30 min.", "r²SCAN+U single point with band energies, 5 runs (spin-polarised): from 18 s (64 atoms, 12 k-points, bands at 1 k-point) to 46 min (320 atoms, 4 k-points, bands at 14 k-points, cell with vacuum) on 16 vCPUs (AMD EPYC), summing to 69 min.", "HSE06 single point with band energies (64 atoms, 12 k-points, bands at 1 k-point, spin-polarised): 1.8 min on 32 vCPUs (AMD EPYC).", "HSE06 single point, out of memory (192 atoms, 2 k-points, spin-polarised, cell with vacuum): 30 s on 16 vCPUs (AMD EPYC).", "HSE06 single point (128 atoms, 2 k-points, spin-polarised, cell with vacuum): 3.5 h on 32 vCPUs (Intel Xeon).", "HSE06 single point (64 atoms, 4 k-points, spin-polarised, cell with vacuum): 2.7 h on 16 vCPUs (AMD EPYC).", "Together these used 220 vCPU-hours.", "These runs were for 3 cuts of its faces together."]}}